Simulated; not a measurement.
{"film": "organosilicate glass (SiCOH) with one methyl group to three Si", "guest": "Mo", "charge": "+1", "method": "Plane-wave PAW DFT in our DFT code, at Γ, in fixed periodic cells with one added atom of the guest. Many starts were proposed by a learned potential, and r²SCAN found every structure here, with a cutoff of 330 eV, coarse grids and a held total spin. Energies are single points at those structures, with a free spin and the program's search for lower electronic states, in r²SCAN, r²SCAN+rVV10 and PBEsol at 570 eV, and in HSE06 and DD-PBE0 at 510 eV. (The cutoffs are smooth, and the program's warnings quote their upper ends, 10% higher.) Another method may prefer another site, spin or path than r²SCAN's. DD-PBE0 is PBE0 with 1/ε∞ of exact exchange, here 0.48. A full shell with a wide gap was tested for a magnetic state only in r²SCAN. There is no spin–orbit coupling, and no thermal or zero-point term. A cell's highest filled and lowest empty Kohn–Sham levels are given where they lie at the guest, shifted for its images, which can put them outside the gap.", "cells": "The film is modelled by 5 periodic cells, with no surface, which were chosen from 12 for a low energy and a wide gap. Each was built from chosen groups, with no dangling bond, by Wooten, Winer and Weaire's bond switching on our own rough springs, at a chosen 1.72 g/cm³, so its chemistry is assumed, and a deposited film has more defects. The learned potential PET-MAD-S 1.6 then relaxed each, with or without a brief anneal, and kept whichever of 60 or more local disturbances lowered it, and r²SCAN+rVV10 relaxed it to zero stress. This record uses 3 of them.", "check_against_measurements": "This film and charge haven't been checked. In the method's main check, which it missed, singly charged ions' barriers in SiO₂ and As₂Se₃ were about a quarter too low. Six looser comparisons were from 56% too low to 31% too high, and four disputed or doubtful measurements were missed by factors of 2 to 9.", "known_errors": "Cells' barriers scatter by a median 21% of their mean. A missed chain leaves a barrier too high, and a missed site too low. Searched twice as hard from another seed, 11 barriers under 2.8 eV moved by a mean of 7% (37% at worst). Higher ones are usually too high: 11 moved by a mean of 12% (39% at worst), mostly downwards. The RPA, at r²SCAN's structures, differed from 113 full shells' barriers by a mean of 4%, and VASP's r²SCAN from 14 barriers by 1%. In cells four times as large, 9 barriers at charge +1 moved by a mean of 1.4%, and 3 other saddles weren't found again. Real films have rarer and deeper traps, and other defects, than a few small cells do.", "film_alone": {"atoms_in_a_cell": {"Si": 30, "C": 10, "O": 55, "H": 30}, "density_g_per_cm3": 1.79, "r²SCAN_permittivity_at_Γ_as_a_median_of_three_cells": {"static": 3.27, "optical": 2.07}, "gap_at_Γ_eV": {"r²SCAN": 6.36, "r²SCAN+rVV10": 6.22, "PBEsol": 5.68, "HSE06": 7.25, "DD-PBE0": 10.12}}, "definitions": "A cell's barrier is the highest top on the lowest chain of hops found that takes the guest from its lowest site to a site at least 10 Å away, and counts from the lowest site. The search, in r²SCAN, pulled the guest from the low sites in many directions, ran elastic bands between some of them, converged the saddles that mattered, and relaxed to both sides of each. The other methods were run only at the first site and r²SCAN's one or two highest tops, so they can miss their own highest. It's that atom's own barrier, with no field and no other defect. The charge is the whole cell's, and the barrier has no correction for its images. The film's strain energy is that of its atoms as they stand, with the guest taken away, over the untouched film. Its lasting change compares the last site with the first, each emptied and relaxed. Two of the film's atoms count as bonded up to 0.33 Å over their covalent radii's sum, unless both are Si, Ge, B or P and they share two or more N, O or C neighbours. A bond is listed as broken or made only if their distance also changes by over 0.5 Å, and a metal's contacts with metals, Si or Ge aren't listed.", "this_charge's_mean_energy_over_the_stablest_at_mid-gap_eV": {"r²SCAN": 0.0, "HSE06": 0.0}, "mean_barrier_eV": {"r²SCAN": 0.73, "r²SCAN+rVV10": 0.73, "PBEsol": 0.74, "HSE06": 0.71, "DD-PBE0": 0.72}, "methods_spread_percent_of_r²SCAN's": 4, "methods_agree_on_the_cells'_order": true, "rates": {"about": "log₁₀ of the rate a second of such a move, from each method's mean barrier, with an assumed prefactor of 10¹³ a second, no field, and the film and the charge unchanged. An error of 0.2 eV is 1.5 powers of ten at 400 °C.", "100 °C": {"r²SCAN": 3.1, "r²SCAN+rVV10": 3.1, "PBEsol": 3.0, "HSE06": 3.4, "DD-PBE0": 3.3, "r²SCAN's_slowest_and_fastest_cells": [1.8, 4.8]}, "400 °C": {"r²SCAN": 7.5, "r²SCAN+rVV10": 7.5, "PBEsol": 7.5, "HSE06": 7.7, "DD-PBE0": 7.6, "r²SCAN's_slowest_and_fastest_cells": [6.8, 8.4]}}, "by_cell": {"cell 1": {"search": "153 pulls and 10 bands met 80 sites and 18 converged saddles, in 5,563 force calls, of which the last 4,131 gained little or nothing.", "barrier_eV": {"r²SCAN": 0.83, "r²SCAN+rVV10": 0.84, "PBEsol": 0.77, "HSE06": 0.78, "DD-PBE0": 0.77}, "r²SCAN": {"lowest_site": {"film's_bonds_changed": "none", "neighbours_Å": "O 2.25, O 2.26", "guest's_Bader_charge_e": 0.87, "cell's_moment_μB": 5.0, "guest's_Hirshfeld_moment_μB": 4.48, "highest_filled_level": {"over_the_film's_valence_edge_eV": 1.66, "share_on_the_guest": 0.77}, "lowest_empty_level": {"over_the_film's_valence_edge_eV": 4.73, "share_on_the_guest": 0.48}, "film's_strain_energy_eV": 0.5, "atoms_within_3.6_Å_of_the_guest_xyz": "O -0.97 0.45 -1.98; O 1.38 -0.30 1.77; O 2.72 -1.05 -0.33; H -1.42 -0.30 2.66; O -1.46 2.61 -0.59; Si 2.89 -0.28 1.08; Si -0.07 -0.33 -3.18; O 1.40 0.32 -2.94; Si -1.54 2.04 -2.08; Si 0.85 0.41 3.21; O 0.08 -1.93 -2.95; O 3.22 1.25 0.81"}, "highest_top": {"distance_from_the_lowest_site_Å": 9.2, "film's_bonds_changed_since_then": "none", "neighbours_Å": "H 2.25, O 2.28", "guest's_Bader_charge_e": 0.9, "cell's_moment_μB": 5.0, "guest's_Hirshfeld_moment_μB": 4.42, "highest_filled_level": {"over_the_film's_valence_edge_eV": 1.32, "share_on_the_guest": 0.76}, "lowest_empty_level": {"over_the_film's_valence_edge_eV": 3.95, "share_on_the_guest": 0.41}, "film's_strain_energy_eV": 0.51, "atoms_within_3.6_Å_of_the_guest_xyz": "H -1.70 0.78 -1.25; O 1.45 0.26 1.74; H -0.77 2.28 -0.80; C -1.11 1.65 -1.62; H -2.02 -1.60 0.04; O 0.48 -0.40 -2.75; O 2.39 1.85 -0.14; O 0.14 -1.83 2.54; Si 0.18 1.21 -2.90; Si 2.40 1.62 1.47; Si 1.59 -1.14 2.63"}, "hops": [{"top_eV": 0.57, "top_is": "the highest point of a pull or a band, as no saddle converged", "neighbours_at_the_top_Å": "H 2.31, H 2.37, O 2.54, O 2.78", "next_site_eV": 0.24, "neighbours_there_Å": "H 2.18, H 2.21, O 2.26, O 2.75", "guest_moves_Å": 4.0, "film's_largest_move_Å": 0.5, "lesser_sites_passed": 2}, {"top_eV": 0.39, "top_is": "a site with next to no barrier beside it", "neighbours_at_the_top_Å": "H 2.15, O 2.27, H 2.35", "next_site_eV": 0.29, "neighbours_there_Å": "H 2.12, H 2.16, O 2.22", "guest_moves_Å": 1.7, "film's_largest_move_Å": 1.4, "lesser_sites_passed": 2}, {"top_eV": 0.68, "neighbours_at_the_top_Å": "H 2.37, O 2.44, O 2.77", "next_site_eV": 0.37, "neighbours_there_Å": "O 2.27, O 2.30, O 2.64", "guest_moves_Å": 3.2, "film's_largest_move_Å": 1.2}, {"top_eV": 0.83, "neighbours_at_the_top_Å": "H 2.25, O 2.28", "next_site_eV": 0.33, "neighbours_there_Å": "O 2.25, O 2.35", "guest_moves_Å": 3.2, "film's_largest_move_Å": 1.0, "lesser_sites_passed": 1}], "film's_bonds_changed_at_the_end": "none", "lasting_change_in_the_film_eV": 0.0}}, "cell 2": {"search": "351 pulls and 9 bands met 79 sites and 17 converged saddles, in 7,704 force calls, of which the last 3,726 gained little or nothing.", "barrier_eV": {"r²SCAN": 0.61, "r²SCAN+rVV10": 0.61, "PBEsol": 0.68, "HSE06": 0.61, "DD-PBE0": 0.62}, "r²SCAN": {"lowest_site": {"film's_bonds_changed": "none", "neighbours_Å": "O 2.25, O 2.25, O 2.79", "guest's_Bader_charge_e": 0.88, "cell's_moment_μB": 5.0, "guest's_Hirshfeld_moment_μB": 4.44, "highest_filled_level": {"over_the_film's_valence_edge_eV": 1.91, "share_on_the_guest": 0.73}, "film's_strain_energy_eV": 0.56, "atoms_within_3.6_Å_of_the_guest_xyz": "O -1.68 -1.13 0.98; O 1.66 1.37 -0.66; O 2.46 -1.06 -0.77; O 0.20 -1.14 2.60; H -1.32 2.48 -0.92; Si -1.40 -0.90 2.62; O -1.73 -2.31 -1.36; Si 3.01 0.46 -0.96; H -1.33 1.55 2.47; Si 1.13 2.96 -0.86; Si -2.35 -2.37 0.12; C -0.57 2.93 -1.57; H -0.57 2.38 -2.52"}, "highest_top": {"distance_from_the_lowest_site_Å": 7.4, "film's_bonds_changed_since_then": "none", "neighbours_Å": "O 2.35, O 2.71", "guest's_Bader_charge_e": 0.89, "cell's_moment_μB": 5.0, "guest's_Hirshfeld_moment_μB": 4.53, "highest_filled_level": {"over_the_film's_valence_edge_eV": 1.65, "share_on_the_guest": 0.83}, "lowest_empty_level": {"over_the_film's_valence_edge_eV": 3.69, "share_on_the_guest": 0.51}, "film's_strain_energy_eV": 0.41, "atoms_within_3.6_Å_of_the_guest_xyz": "O 2.13 0.89 -0.39; O -2.30 0.47 -1.34; O -2.74 -0.23 1.09; O -1.05 1.91 2.05; O 0.59 0.04 2.96; O 0.85 2.97 0.70; O -1.56 2.80 -0.41; H -1.97 -2.55 -0.53; O 2.38 -1.18 -2.00; Si -0.75 3.09 0.97; Si -3.28 -0.50 -0.42; Si 2.16 2.56 -0.11; Si -2.03 2.04 -1.77; H -0.32 -2.66 -2.22; Si 3.12 0.16 -1.54; Si -0.69 0.97 3.32"}, "hops": [{"top_eV": 0.57, "neighbours_at_the_top_Å": "O 2.54, O 2.57, O 2.65", "next_site_eV": 0.41, "neighbours_there_Å": "O 2.39, O 2.49, O 2.69, O 2.72", "guest_moves_Å": 3.1, "film's_largest_move_Å": 0.4, "lesser_sites_passed": 3}, {"top_eV": 0.48, "neighbours_at_the_top_Å": "O 2.39, O 2.40, O 2.69", "next_site_eV": 0.36, "neighbours_there_Å": "O 2.19, O 2.23, O 2.72", "guest_moves_Å": 1.7, "film's_largest_move_Å": 0.7, "lesser_sites_passed": 1}, {"top_eV": 0.52, "neighbours_at_the_top_Å": "O 2.25, O 2.40, O 2.60, O 2.77", "next_site_eV": 0.37, "neighbours_there_Å": "O 2.25, O 2.26", "guest_moves_Å": 1.4, "film's_largest_move_Å": 0.3}, {"top_eV": 0.46, "neighbours_at_the_top_Å": "O 2.29, O 2.50, O 2.54", "next_site_eV": 0.2, "neighbours_there_Å": "O 2.17, O 2.20", "guest_moves_Å": 1.9, "film's_largest_move_Å": 0.3, "lesser_sites_passed": 3}, {"top_eV": 0.61, "neighbours_at_the_top_Å": "O 2.35, O 2.71", "next_site_eV": 0.43, "neighbours_there_Å": "O 2.28, O 2.35", "guest_moves_Å": 3.1, "film's_largest_move_Å": 0.5, "lesser_sites_passed": 2}, {"top_eV": 0.55, "neighbours_at_the_top_Å": "O 2.31, O 2.58, O 2.59, O 2.74", "next_site_eV": 0.24, "neighbours_there_Å": "O 2.25, O 2.25, O 2.69", "guest_moves_Å": 1.5, "film's_largest_move_Å": 0.5}], "film's_bonds_changed_at_the_end": "none", "lasting_change_in_the_film_eV": 0.0}}, "cell 3": {"search": "238 pulls and 13 bands met 56 sites and 12 converged saddles, in 5,606 force calls, of which the last 3,953 gained little or nothing.", "barrier_eV": {"r²SCAN": 0.75, "r²SCAN+rVV10": 0.75, "PBEsol": 0.76, "HSE06": 0.76, "DD-PBE0": 0.78}, "r²SCAN": {"lowest_site": {"film's_bonds_changed": "none", "neighbours_Å": "O 2.21, O 2.22", "guest's_Bader_charge_e": 0.88, "cell's_moment_μB": 5.0, "guest's_Hirshfeld_moment_μB": 4.48, "highest_filled_level": {"over_the_film's_valence_edge_eV": 1.67, "share_on_the_guest": 0.77}, "film's_strain_energy_eV": 0.45, "atoms_within_3.6_Å_of_the_guest_xyz": "O -0.01 -1.48 1.63; O 0.28 1.49 -1.63; H -0.99 0.70 2.49; O -2.42 -1.89 0.64; Si 1.79 1.24 -2.26; O 1.68 0.19 2.72; O -2.34 1.60 -1.54; O 2.85 1.25 -1.04; Si -1.31 -2.54 1.62; Si -1.03 2.49 -1.89; Si 1.21 -1.34 2.77; O 1.74 -0.21 -2.94"}, "highest_top": {"distance_from_the_lowest_site_Å": 7.4, "film's_bonds_changed_since_then": "none", "neighbours_Å": "H 2.33, O 2.37, O 2.79", "guest's_Bader_charge_e": 0.9, "cell's_moment_μB": 5.0, "guest's_Hirshfeld_moment_μB": 4.48, "highest_filled_level": {"over_the_film's_valence_edge_eV": 1.43, "share_on_the_guest": 0.78}, "lowest_empty_level": {"over_the_film's_valence_edge_eV": 3.71, "share_on_the_guest": 0.45}, "film's_strain_energy_eV": 0.45, "atoms_within_3.6_Å_of_the_guest_xyz": "H 0.65 2.24 -0.04; O -1.85 -1.43 -0.37; H -0.43 1.93 -1.92; O 2.73 -0.41 -0.33; O 1.72 -1.68 1.64; O -0.79 -2.23 1.87; C 0.65 2.88 0.86; H 1.10 2.34 1.71; Si -1.45 -2.80 0.52; Si 2.72 -1.89 0.38; Si -2.38 -1.36 -1.95; O -2.55 0.19 -2.37; Si 0.61 -2.22 2.72; O -1.14 -1.98 -2.76"}, "hops": [{"top_eV": 0.38, "neighbours_at_the_top_Å": "O 2.25, O 2.51, O 2.69", "next_site_eV": 0.24, "neighbours_there_Å": "O 2.30, O 2.35", "guest_moves_Å": 1.7, "film's_largest_move_Å": 0.4}, {"top_eV": 0.58, "neighbours_at_the_top_Å": "O 2.60, O 2.71, O 2.71, O 2.77", "next_site_eV": 0.4, "neighbours_there_Å": "O 2.26, O 2.40, O 2.58", "guest_moves_Å": 3.1, "film's_largest_move_Å": 0.7, "lesser_sites_passed": 1}, {"top_eV": 0.61, "neighbours_at_the_top_Å": "H 2.40, H 2.43, O 2.58, O 2.59", "next_site_eV": 0.13, "neighbours_there_Å": "O 2.25, O 2.25", "guest_moves_Å": 3.0, "film's_largest_move_Å": 0.9, "lesser_sites_passed": 1}, {"top_eV": 0.75, "neighbours_at_the_top_Å": "H 2.33, O 2.37, O 2.79", "next_site_eV": 0.55, "neighbours_there_Å": "H 2.10, O 2.27", "guest_moves_Å": 3.6, "film's_largest_move_Å": 1.1, "lesser_sites_passed": 2}, {"top_eV": 0.7, "neighbours_at_the_top_Å": "H 2.15, H 2.36, O 2.52, O 2.62", "next_site_eV": 0.43, "neighbours_there_Å": "H 2.15, H 2.18, O 2.28, O 2.65", "guest_moves_Å": 1.5, "film's_largest_move_Å": 0.6}, {"top_eV": 0.54, "neighbours_at_the_top_Å": "H 2.32, H 2.32, O 2.44, O 2.58, O 2.75", "next_site_eV": 0.32, "neighbours_there_Å": "O 2.21, O 2.27, O 2.66", "guest_moves_Å": 1.8, "film's_largest_move_Å": 1.6}], "film's_bonds_changed_at_the_end": "none", "lasting_change_in_the_film_eV": 0.0}}}, "run_times": ["further relaxations at one charge, in r²SCAN at the searches' cutoff, in our DFT code, 3 runs (126 atoms): 2,257 to 3,890 s each on 16 vCPUs (AMD EPYC 9755, Intel Xeon).", "a stretch of the search for hops, in r²SCAN at the searches' cutoff, in our DFT code, 10 runs (126 atoms): 1,184 to 9,490 s each on 16 vCPUs (AMD EPYC, AMD EPYC 9755, Intel Xeon).", "bands that could complete a lower chain, in r²SCAN at the searches' cutoff, in our DFT code, 2 runs (126 atoms): 44 to 63 s each on one H100.", "single points in r²SCAN, with the search for lower states, in our DFT code, 9 runs (125 to 126 atoms): 186 to 1,578 s each on 8 vCPUs (AMD EPYC, Intel Xeon).", "single points in r²SCAN, then r²SCAN+rVV10, then PBEsol, with the search for lower states, in our DFT code, 9 runs (126 atoms): 147 to 907 s each on 8 vCPUs (AMD EPYC, Intel Xeon).", "single points in HSE06, then DD-PBE0, with the search for lower states, in our DFT code, 6 runs (126 atoms): 474 to 1,721 s each on 16 vCPUs (AMD EPYC, Intel Xeon).", "relaxations of the film with the guest taken out, in r²SCAN at the searches' cutoff, in our DFT code, 3 runs (125 atoms): 206 to 428 s each on 4 vCPUs (AMD EPYC, Intel Xeon).", "single points in HSE06, then DD-PBE0, with the search for lower states, in our DFT code, 3 runs (126 atoms): 36 to 61 s each on one H100."]}